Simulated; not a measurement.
{"property": "capture of carriers at a defect's level", "host": "wurtzite AlN", "formula": "AlN", "space_group": "P6_3mc", "defect": "Hf on a site of Al next to O on a site of N", "symbol": "Hf_Al–O_N", "level": "(+2/+1)", "series": ["Capture at the levels of Hf_Al–O_N in wurtzite AlN", "Capture at the (+2/+1) level of Hf_Al in wurtzite AlN, alone and with a neighbouring defect", "Capture at the (+2/+1) level of O_N in wurtzite AlN, alone and with a neighbouring defect"], "method": "Every value is calculated by DFT, and not measured, in our plane-wave PAW DFT code. Each is under its method's name: the screened hybrid HSE06; DD-r²SCAN, which is r²SCAN with a share of 1/ε∞ = 0.236 of unscreened exact exchange; the middle-range hybrid HISS; or plain r²SCAN, whose gap is too narrow. The cell has 160 sites, on r²SCAN's lattice, with one mean-value k-point and smooth cutoffs centred on 510 eV (HSE06 and HISS) and 540 eV (DD-r²SCAN and r²SCAN). Each charge's start came from a search of many sites, shapes and spins in r²SCAN and HSE06, on an earlier build. HSE06 relaxed those starts. To find two states that a downhill path joins, one charge's structure is then given the other charge and relaxed. Each method relaxed both states at those spins, and followed each along the line through the minima, with closed shells kept unpolarised. Lower electronic states were searched for at both minima's structures, and not at the other points. The points take a looser SCF tolerance than the default, which moved a test's energy by under 0.2 meV. Where the carrier leaves its orbital on the defect, the difference of the two curves is extended as a straight line. Levels have Kumagai and Oba's correction (Phys. Rev. B 89, 195205), and count from that method's own band edges. The ions beyond the cell are added, as a second vibration that a point charge displaces, to the relaxation energies, Huang–Rhys factors, light, barriers and cross-sections. Cross-sections follow Alkauskas, Yan and Van de Walle (Phys. Rev. B 90, 075202), on each method's anharmonic curves. All take HSE06's electron–phonon coupling with the bands within 26 meV of the edge, uncorrected for the cell's charge, and a point charge's Sommerfeld factor at HSE06's harmonic mean mass. That analysis is by our own code. There is no spin–orbit coupling, dispersion term, vibrational entropy or narrowing of the gap by vibrations.", "lab_check": {"result": "This kind missed most of the marks that were set before it was compared with measurements. Only its levels passed. The figures are HSE06's, mostly for Si, Ge and GaN, and no gate oxide or silicon nitride was checked.", "levels": "Passed in HSE06 and DD-r²SCAN, and missed in the other two. 55 of 57 were found, and missed by 0.13 eV on average (10% of the gap), and by up to 0.67. DD-r²SCAN's missed by 0.13, HISS's by 0.18 and r²SCAN's by 0.28. Differences within a host missed by 0.14 eV, which is 90% of their mean size, though those over 0.2 eV had the right sign in 93% of pairs. The only three in oxides (Ga₂O₃ and ZnO) were all about 0.4 eV too shallow (34 to 71% of their depth). HSE06's gaps of GaN and AlN are 8% too narrow, and the other hybrids' 5 to 16% too wide. Oxides' gaps may be further off.", "relaxation_energies": "Missed. 20 were too large by 0.17 eV on average (53% of the measured mean), as an offset and not a factor, and the other hybrids' were larger still. In GaN about 0.07 eV of that comes from how the measured ones are defined. Changes within a host were good to 28%, and those over 0.1 eV had the right sign in 96% of pairs. Ten phonon energies were 37% too low, largely as they leave out the ions beyond the cell.", "light": "Missed. All 16 energies were too low, by 0.45 eV on average (17%; DD-r²SCAN's missed by 12% and HISS's by 11%) and by up to 1.3 in ZnO, though changes over 0.2 eV within a host all had the right sign. Ten widths in GaN were within 11% on average, but their order was unreliable.", "cross_sections": "Missed badly. 30 of 44 got a value. The 16 that release under three times their relaxation energy were off by a median factor of 10, and by up to 10⁵. The other 14 were off by a median factor of about 6,000, and by up to 10¹⁰ or more, nearly all too low, as were all 7 at attractive centres.", "barriers": "Missed. The cross-sections' own had a value for only 11, which missed by 0.02 eV on average, or as much as their size. Of the 16 classical barriers on the curves, 8 were under 0.1 eV, and the rest were 0.12 to 2.3 eV. So a high barrier or a small cross-section here doesn't show that the real capture is slow."}, "known_error": "A random sample, of 69 levels of 25 defects, was repeated in HSE06 in a cell about twice as large, at one k-point. In gaps over 2 eV the levels moved by 0.3% of the gap on average, the relaxation energies by 1.5% of their mean and the barriers by 5% of theirs. In narrower gaps those were 1.3%, 7% and 27%, the last mostly in a few cases. Cross-sections typically moved under twofold, but at worst by over 10⁵ (in Ge). By the later, fuller set of those repeats, about one in nine distances between the minima, and one in seven Huang–Rhys factors, moved by 10% or more. Searching 26 crossings in all coordinates changed their barriers by about 20% of their mean, and lowered 5 by over 0.1 eV. In a small cell, VASP's HSE06 repeated 172 sums of the two relaxation energies to 0.3% of their mean in the wider gaps, and to 0.5% in the narrower. In one more it ended in another electronic state, and was 55% higher. A barrier that rests on an extended curve is rough. Searching 61 defects again, with three times the random moves, found a lower state at 7 of their 183 stable charges (4%).", "definitions": "Q is the mass-weighted distance along the straight line from the higher charge's minimum (x = 0) to the lower's (x = 1). A charge's relaxation energy is its energy at the other's structure above its own minimum. Its phonon energy is from the cell's curvature along Q about that minimum, and its Huang–Rhys factor counts the phonons in its relaxation. A barrier on the curves is the least classical energy at which the two states meet, with the carrier at its band's edge. Tunnelling or a crossing off the line can make a real activation energy far lower, and a repulsive centre's field adds to it. Marcus's is (released − λ)²/4λ, for the mean relaxation energy λ, where the two are within twofold. A capture is inverted if it releases more than the final charge's relaxation energy. Light's energies are vertical ones, between the level and that band's edge. They're given where they lie in the gap and both charges keep the carrier on the defect, and don't show that it glows. A width is at half height, for a Gaussian. It takes one vibration along the line for all those in the cell, and so is narrower than they would give wherever soft and stiff ones both take part. A cross-section is for direct capture by many phonons alone, into one final structure, and is the coefficient over √(3kT/m), with the density-of-states mass. It leaves out capture through excited or hydrogen-like states, other vibrations, Auger capture and light, so a real one can be far larger. The carrier is taken to be in its band, though many oxides trap holes by themselves. A host's atom between the sites, with an empty site beside it, has sometimes just swung aside by about 1 Å, with its bonds whole. A small v is a vacancy.", "notes_with_values_in_HSE06_unless_they_name_another_method": ["Some of these results are doubtful; see the notes after them."], "band_gap_eV": {"HSE06": 5.59, "DD-r²SCAN": 6.65, "HISS": 6.62, "r²SCAN": 4.91}, "level_above_valence_band_eV": {"HSE06": 4.01, "DD-r²SCAN": 4.47, "HISS": 4.52, "r²SCAN": 3.41}, "distance_between_the_minima_u½Å": {"HSE06": 2.44, "DD-r²SCAN": 2.49, "HISS": 2.48, "r²SCAN": 2.46}, "longest_move_of_an_atom_Å": {"HSE06": 0.2, "DD-r²SCAN": 0.2, "HISS": 0.2, "r²SCAN": 0.19}, "part_of_each_relaxation_energy_from_ions_beyond_the_cell_eV": 0.2, "states": [{"charge": 2, "net_spin_μB": 0, "structure_in_HSE06": "One Hf lies on a 4-fold site of Al, with 4 N at 2.00 to 2.85 Å and 1 O at 2.06 Å. One O lies on a 4-fold site of N, with 3 Al at 1.94 to 1.99 Å and 1 Hf at 2.06 Å. Those two atoms are 2.06 Å apart.", "relaxation_energy_eV": {"HSE06": 1.27, "DD-r²SCAN": 1.35, "HISS": 1.37, "r²SCAN": 1.27}, "phonon_energy_meV": {"HSE06": 39, "DD-r²SCAN": 40, "HISS": 40, "r²SCAN": 39}, "Huang_Rhys_factor": {"HSE06": 29.0, "DD-r²SCAN": 31.0, "HISS": 31.0, "r²SCAN": 29.0}}, {"charge": 1, "net_spin_μB": 1, "structure_in_HSE06": "One Hf lies on a 4-fold site of Al, with 3 N at 1.99 to 2.10 Å and 1 O at 2.13 Å. One O lies 0.35 Å from a 4-fold site of N, with 3 Al at 1.85 to 2.02 Å and 1 Hf at 2.13 Å. Those two atoms are 2.13 Å apart.", "relaxation_energy_eV": {"HSE06": 0.85, "DD-r²SCAN": 0.96, "HISS": 0.92, "r²SCAN": 0.9}, "phonon_energy_meV": {"HSE06": 38, "DD-r²SCAN": 39, "HISS": 40, "r²SCAN": 38}, "Huang_Rhys_factor": {"HSE06": 19.0, "DD-r²SCAN": 21.0, "HISS": 20.0, "r²SCAN": 20.0}}], "electron_capture": {"reaction": "Hf_Al–O_N(+2) + e⁻ → Hf_Al–O_N(+1)", "centre": "attractive", "energy_released_eV": {"HSE06": 1.59, "DD-r²SCAN": 2.17, "HISS": 2.1, "r²SCAN": 1.5}, "barrier_rests_on_an_extended_curve_in": "DD-r²SCAN and r²SCAN", "barrier_on_the_curves_eV": {"HSE06": "not found, as the level stops moving", "DD-r²SCAN": "0.2 to 0.3, by where the extension begins", "HISS": "not found, as the level stops moving", "r²SCAN": 0.07}, "Marcus's_barrier_eV": {"HSE06": 0.07, "DD-r²SCAN": 0.23, "HISS": 0.2, "r²SCAN": 0.04}, "emitted_light_eV": {"HSE06": 0.74, "DD-r²SCAN": 1.22, "HISS": 1.18, "r²SCAN": 0.59}, "absorbed_light_that_frees_the_carrier_eV": {"HSE06": 2.86, "DD-r²SCAN": 3.52, "HISS": 3.47, "r²SCAN": 2.77}, "doubts_on_the_cross_section": "An attractive centre often captures much faster through its hydrogen-like states.", "direct_multiphonon_cross_section_at_300_K_cm²": {"r²SCAN": 6e-14}, "in_HSE06": {"coupling_eV_per_u½Å": 0.041, "coupling_taken_at": "Hf_Al–O_N(+1)", "Sommerfeld_factor_at_300_K": 22.0}}, "hole_capture": {"reaction": "Hf_Al–O_N(+1) + h⁺ → Hf_Al–O_N(+2)", "centre": "repulsive", "energy_released_eV": {"HSE06": 4.01, "DD-r²SCAN": 4.47, "HISS": 4.52, "r²SCAN": 3.41}, "Marcus's_barrier_eV": {"HSE06": 2.05, "DD-r²SCAN": 2.39, "HISS": 2.5, "r²SCAN": 1.24}, "emitted_light_eV": {"HSE06": 2.74, "DD-r²SCAN": 3.12, "HISS": 3.15, "r²SCAN": 2.14}, "its_width_at_0_K_eV": {"HSE06": 0.6, "DD-r²SCAN": 0.61, "HISS": 0.62, "r²SCAN": 0.59}, "absorbed_light_that_frees_the_carrier_eV": {"HSE06": 4.86, "DD-r²SCAN": 5.43, "HISS": 5.44, "r²SCAN": 4.31}, "doubts_on_the_cross_section": "In HSE06 the capture releases over three times its relaxation energy, where one vibration gives far too little, and other routes usually take over. The coupling along the line is very weak, as it is where symmetry forbids it, so other vibrations, or a band just past the edge, may carry the capture.", "direct_multiphonon_cross_section_at_300_K_cm²": {"HSE06": "under 1e-24", "DD-r²SCAN": "under 1e-24", "HISS": "under 1e-24", "r²SCAN": "under 1e-24"}, "in_HSE06": {"coupling_eV_per_u½Å": 0.0023, "coupling_taken_at": "Hf_Al–O_N(+1)", "Sommerfeld_factor_at_300_K": 0.0011}}, "agreement_between_methods": {"the_level_lies": {"in the gap's upper half": "HSE06, DD-r²SCAN, HISS and r²SCAN"}, "the_electron's_capture_is": {"inverted": "HSE06, DD-r²SCAN, HISS and r²SCAN"}, "the_hole's_capture_is": {"inverted": "HSE06, DD-r²SCAN, HISS and r²SCAN"}, "range_of_λ_among_the_hybrids_as_percent_of_its_mean": 8}, "atoms_in_HSE06": {"orbital_that_takes_the_carrier": "By Löwdin's projections at x = 0.5 and one k-point, which can make like atoms differ, it has 43% on Hf1 (mostly d), 12% on Al2 (mostly p), 7% on N2 (mostly p) and 5% on Al4 (mostly p), and 3% on the half of the atoms that is furthest from the defect.", "bonds_and_near_distances_that_change_most_Å_from_+2_to_+1": ["Hf1–Al2 3.22 → 2.97", "N4–Hf1 2.848 → 2.966", "Al3–O1 1.987 → 1.874", "N2–Hf1 1.999 → 2.103", "Al1–O1 1.940 → 1.855", "Al2–O1 1.944 → 2.020", "Al2–N5 1.831 → 1.904"], "columns": "atom | place at x = 0, in Å from the defect's middle | move to x = 1, in Å | moments at x = 0 and 1, in μB | Bader charges likewise", "nearest_atoms": ["Hf1 | 0.86 -0.50 0.28 | 0.02 0.11 0.07 | 0.00 0.36 | 2.43 2.01", "O1 | -0.86 0.50 -0.28 | -0.10 -0.12 -0.13 | 0.00 0.08 | -1.68 -1.74", "Al1 | -2.35 -0.53 0.40 | 0.00 -0.03 -0.03 | 0.00 0.01 | 2.49 2.49", "Al2 | -0.72 2.31 0.40 | 0.12 -0.13 0.03 | 0.00 0.15 | 2.49 2.42", "Al3 | -0.74 0.43 -2.27 | -0.01 -0.03 -0.01 | 0.00 0.01 | 2.49 2.50", "N3 | 0.88 -0.51 2.31 | 0.03 -0.02 0.07 | 0.00 0.02 | -2.26 -2.29", "N4 | 0.86 -0.50 -2.56 | 0.00 0.00 -0.04 | 0.00 0.00 | -2.47 -2.48", "N5 | -2.26 3.10 -0.21 | 0.07 -0.06 0.03 | 0.00 0.00 | -2.48 -2.47", "N6 | -0.67 2.17 2.27 | -0.01 0.04 0.06 | 0.00 0.05 | -2.48 -2.50", "N7 | 0.88 3.04 -0.20 | 0.02 0.07 -0.03 | 0.00 0.06 | -2.48 -2.51"]}, "curves_in_HSE06": {"columns": "x | Q in u½Å | the cell's energy in eV above its own minimum, of Hf_Al–O_N(+2) | of Hf_Al–O_N(+1). Brackets mark a point that the curve leaves out, as one charge's electrons are changing their state there or before it, and a dash one that wasn't obtained.", "points": ["-1.55 | -3.77 | 2.601 | –", "-1.14 | -2.77 | 1.401 | –", "-0.75 | -1.82 | 0.601 | (1.397)", "-0.36 | -0.88 | 0.141 | (0.910)", "0.00 | 0.00 | 0.000 | (0.651)", "0.25 | 0.61 | 0.067 | 0.477", "0.50 | 1.22 | 0.269 | 0.238", "0.75 | 1.83 | 0.603 | 0.063", "1.00 | 2.44 | 1.069 | 0.000", "1.38 | 3.35 | 2.018 | 0.155", "1.74 | 4.23 | 3.188 | 0.609", "2.11 | 5.13 | 4.651 | 1.405", "2.49 | 6.07 | 6.444 | 2.603"]}, "host_crystal": {"primitive_cell_Å": ["3.1071 0.0000 0.0000", "-1.5536 2.6908 0.0000", "0.0000 0.0000 4.9789"], "supercell_matrix": [[-4, 0, 0], [1, -2, 2], [2, 5, 0]], "nearest_image_Å": 12.4, "means_over_directions_in_r²SCAN": {"optical_permittivity": 4.24, "static_permittivity": 8.23, "mean_longitudinal_optical_phonon_meV": 113}, "masses_of_one_band_and_valley_in_HSE06": {"electron": {"density_of_states": 0.3, "harmonic_mean": 0.3}, "hole": {"density_of_states": 1.6, "harmonic_mean": 0.64}}}, "notes_on_the_results": {"notes_with_values_in_HSE06_unless_they_name_another_method": ["In the search for starts this pair at +2 lay above its separated parts at every Fermi level, so there it isn't bound, and would last only while they can't move.", "In HSE06 and HISS the level stops moving along the line before it reaches the conduction band. An excited state, which an extended curve may follow, or other motions could still take it there, so this doesn't show that electrons are captured slowly.", "In HSE06, DD-r²SCAN, HISS and r²SCAN the carrier changes its orbital on the defect between the minima. The curves keep to one orbital, so barriers beyond that change are less sure."]}, "run_times": ["HSE06 relaxation and search for lower electronic states in our DFT code, 3 runs (160 atoms): 17 to 27 s each on one H100.", "HSE06 in our DFT code: both charges' relaxations, the points of both curves, and the searches for lower electronic states (160 atoms): 147 s on one H100.", "HSE06 relaxation of the perfect supercell, and band edges in the primitive cell, in our DFT code (160 atoms): 10 s on one H200.", "HSE06 electron–phonon couplings with the band edges in our DFT code (160 atoms): 101 s on one H100.", "DD-r²SCAN in our DFT code: both charges' relaxations, the points of both curves, and the searches for lower electronic states (160 atoms): 177 s on one H100.", "DD-r²SCAN relaxation of the perfect supercell, and band edges in the primitive cell, in our DFT code (160 atoms): 15 s on one H200.", "HISS in our DFT code: both charges' relaxations, the points of both curves, and the searches for lower electronic states (160 atoms): 239 s on one H100.", "HISS relaxation of the perfect supercell, and band edges in the primitive cell, in our DFT code (160 atoms): 26 s on one H200.", "r²SCAN in our DFT code: both charges' relaxations, the points of both curves, and the searches for lower electronic states (160 atoms): 592 s on 32 vCPUs (AMD EPYC 9755).", "r²SCAN relaxation of the perfect supercell, and band edges in the primitive cell, in our DFT code (160 atoms): 20 s on one H200."]}